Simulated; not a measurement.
{"formula": "RbV3F9", "space_group": "P6/mmm", "property": "electric field gradients and quadrupole couplings", "method": {"name": "r²SCAN+U (U = 1 eV on V)", "program": "dft", "known_error": "In our tests on 74 crystals, none a known magnet or with a U, 83 quadrupole couplings lay typically 10% from the measured ones, but small ones can be far off, and in four salts with nearly degenerate d orbitals Fe's Mössbauer splittings were mostly 1.6 to 3 times too large."}, "notes": ["The gradients are for atoms at rest. Vzz is the tensor's principal value of largest size. A coupling is the size of eQVzz/h, for the isotope's tabulated quadrupole moment Q (Stone, IAEA, INDC(NDS)-0833, 2021). A site's number counts its element's sites in the structure's order.", "The gradients are those of the magnetic state, whose order, uneven filling of the orbitals or slight distortion can give a site a gradient or an asymmetry that the structure's symmetry forbids. Where it makes a site's atoms differ, the largest is given. An NQR line leaves out the hyperfine field of that order, which would split it.", "The remaining notes are on the crystal's structure and ground state.", "r²SCAN+U can choose the wrong magnetic order, or give one to a crystal that really has none."], "caution": "Some of these results are doubtful; see the notes after them.", "structure": {"cell": {"a": 7.504, "c": 3.909}, "sites": [["Rb", "1a", 0, 0, 0], ["V", "3g", 0.5, 0, 0.5], ["F", "3f", 0.5, 0, 0], ["F", "6m", 0.2013, 0.4026, 0.5]], "relaxed_in": "r²SCAN+U (U = 1 eV on V)", "starting_structure": "a calculated one from the Alexandria database"}, "values": {"sites": {"Rb": {"Vzz_1e21_V_per_m2": 2.36, "asymmetry": 0.0, "isotope": "87Rb", "quadrupole_coupling_size_MHz": 7.6, "highest_NQR_line_MHz": 3.8}, "V": {"Vzz_1e21_V_per_m2": -5.07, "asymmetry": 0.31, "Vzz_axis": "at right angles to c", "isotope": "51V", "quadrupole_coupling_size_MHz": 6.38, "highest_NQR_line_MHz": 1.35}, "F1": {"Vzz_1e21_V_per_m2": 9.42, "asymmetry": 0.54}, "F2": {"Vzz_1e21_V_per_m2": 7.24, "asymmetry": 0.21}}}, "ground_state": {"method": "r²SCAN+U", "program": "dft", "energy_above_hull_meV_per_atom": 0, "magnetic_order": "ferromagnetic"}, "notes_on_the_results": {"notes": ["By Löwdin's projections, V's d orbitals hold 3.19 electrons, and dxy + dx²−y² − (dxz + dyz)/2 − dz² is −0.43, with z along the axis of Vzz. These counts move charge from anions to cations, so they compare only between sites with like neighbours, and to about 0.03 electron. A positive imbalance makes Vzz more positive, but uneven p orbitals, which aren't counted, often outweigh it.", "At Rb, F1 and F2, a coarser mesh of k-points may change the gradient by up to a quarter, or by 0.04 × 10²¹ V/m² where it is small.", "The remaining notes are on the crystal's structure and ground state.", "The electrons with a U may settle in several states, and this is the lowest that a search found in this cell.", "The crystal comes out as a metal with its U, which suits insulators: a U favours moments, and an order of charges or orbitals that would open a gap can be missed."]}, "run_times": {"this_property": ["r²SCAN+U single point with electric field gradients, 2 runs (13 atoms, spin-polarised): 25 s (637 k-points) and 36 s (1,296 k-points) on 16 vCPUs.", "r²SCAN+U single point (13 atoms, 784 k-points, spin-polarised): 60 s on 16 vCPUs (Intel Xeon).", "Together these used 32 vCPU-minutes."]}}